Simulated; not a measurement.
{"formula": "Cs8Ga11Cl", "space_group": "R-3c", "property": "spin–orbit splittings at the band edges", "method": {"name": "r²SCAN with spin–orbit coupling", "program": "dft", "known_error": "In our tests on 11 semiconductors with no atom heavier than tellurium, r²SCAN's split-off energies were typically 5% under the measured ones (in Carrier and Wei, arXiv:cond-mat/0403409), while its gaps are usually too narrow, and its spin splittings have had only one test against measurement (Sakano et al., arXiv:1205.3005)."}, "notes": ["The bands, and so the gap, were made self-consistent with spin–orbit coupling, with no atom moved.", "The crystal has an inversion, which with time reversal keeps every level twofold, so no band's spins are split.", "Coordinates of k are in the reciprocal axes of the conventional cell.", "The remaining notes are on the crystal's structure and ground state.", "The gap in r²SCAN is typically 20 to 30% too narrow, by our tests."], "structure": {"cell": {"a": 10.023, "c": 50.718}, "sites": [["Cs", "12c", 0, 0, 0.0743], ["Cs", "36f", 0.0277, 0.4058, 0.3107], ["Ga", "12c", 0, 0, 0.2064], ["Ga", "18e", 0.1848, 0, 0.25], ["Ga", "36f", 0.0013, 0.2506, 0.7233], ["Cl", "6b", 0, 0, 0]], "relaxed_in": "r²SCAN", "starting_structure": "a calculated one from the Materials Project"}, "values": {"r²SCAN_gap_without_the_coupling_eV": 1.11, "r²SCAN_gap_with_the_coupling_eV": 1.1, "valence_top_at": "zone-boundary point k = (0, 0, 1.5)", "conduction_bottom_at": "zone-boundary point k = (0, 0.5, 1)", "valence_spin_splitting_meV": 0, "valence_spin_splitting_coefficient_α_eV_Å": 0, "conduction_spin_splitting_meV": 0, "conduction_spin_splitting_coefficient_α_eV_Å": 0}, "ground_state": {"method": "r²SCAN", "program": "dft", "energy_above_hull_meV_per_atom": 0, "magnetic_order": "none"}, "notes_on_the_results": {"notes": ["Without the coupling, neither edge is a threefold level that lies clear of the other bands, so no split-off energy is given."]}, "run_times": {"this_property": ["r²SCAN+SOC single point with band energies (40 atoms, 16 k-points, with a search for the band edges over many further k-points): 50 s on 16 vCPUs (AMD EPYC)."]}}